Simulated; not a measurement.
{"formula": "Sc2MgZr", "space_group": "P4mm", "property": "orbital make-up of the electronic states", "method": {"name": "r²SCAN, with Löwdin's projections of the states", "program": "our DFT code", "known_error": "In our tests on 61 crystals, our DFT code and VASP agreed within 0.05 eV on a centre and 1 point on a share nine times in ten, but another choice of orbitals often changes a share by 10 to 60% of itself, and typically moves a centre by 0.1 eV, or by 0.3 for an early metal's d and 0.7 for a metal's p."}, "notes": ["Our DFT code projects the states on free atoms' orbitals, made orthogonal by Löwdin's method, and our own script averages over energy, so counts and shares are approximate.", "A shell's centre is the mean energy of the middle 80% of its filled states, over all its element's atoms, and its marks are the means around their 10% and 90% points. Its count includes its share of the bonds, so a formally empty shell has one too.", "Energies are from the Fermi level, and states are counted down to −17 eV. A shell may have gaps between its marks, so its centre is a mean and needn't be a level. Weight in a distant band can pull a mark far out, and the centre too.", "Densities of states are of both spins, and are converged to about 5%, except beside narrow peaks and in dips. Those at the Fermi level are averaged over about 0.1 eV, so beside a steep edge they take in its tail.", "The rest of the states lies in shells that aren't named, such as most elements' outer s, or in no orbital, as between the atoms. Most metals' empty p shells aren't projected on, so their neighbours' counts and shares take in part of that weight.", "The d shell of Sc is wide enough to take in part of the neighbours' states, so its weight in the filled states and at the Fermi level can be too high.", "The remaining notes are on the crystal's structure and ground state.", "r²SCAN can give a metal moments that are too large, or that the real one lacks, and can choose the wrong order."], "structure": {"cell": {"a": 3.284, "c": 8.82}, "sites": [["Sc", "1a", 0, 0, 0], ["Sc", "1b", 0.5, 0.5, 0.26], ["Mg", "1a", 0, 0, 0.5113], ["Zr", "1b", 0.5, 0.5, 0.7598]], "relaxed_in": "r²SCAN", "starting_structure": "a calculated one from the Alexandria database"}, "values": {"filled_shells": {"Sc 3d": {"electrons_per_atom": 1.9, "centre_eV": -0.86, "lower_mark_eV": -2.1, "upper_mark_eV": -0.2}, "Zr 4d": {"electrons_per_atom": 3.4, "centre_eV": -1.03, "lower_mark_eV": -2.4, "upper_mark_eV": -0.2}}, "states_at_the_fermi_level_per_eV_per_atom": 0.53, "mean_states_per_eV_per_atom_in_ranges_from_the_fermi_level": {"−1.5 to 0 eV": 1.16, "−0.3 to 0 eV": 1.27, "0 to 0.3 eV": 0.72, "0 to 1.5 eV": 1.05}, "shares_at_the_fermi_level_percent": {"Sc 3d": 46, "Zr 4d": 33, "the rest": 22}, "states_at_the_fermi_level_per_eV_per_atom_of_its_element": {"Sc 3d": 0.49, "Zr 4d": 0.69}}, "ground_state": {"method": "r²SCAN", "program": "our DFT code", "energy_above_hull_meV_per_atom": 51, "magnetic_order": "antiferromagnetic"}, "notes_on_the_results": {"notes": ["Within 1.5 eV of the Fermi level the density of states, per eV and atom and averaged over about 0.1 eV, is highest (1.52) at −0.20 eV. It stays above half of that from −1.53 to −0.03 eV, which reaches beyond those 1.5 eV. Within 1.5 eV of the Fermi level it is lowest (0.47) at +0.05 eV.", "The remaining notes are on the crystal's structure and ground state.", "The crystal lies 51 meV per atom above another structure of this formula, one from OQMD in space group P4/mmm."]}, "run_times": {"this_property": ["Our DFT code, r²SCAN single point with density of states (8 atoms, 363 k-points, 1,600-point k-mesh for the density of states, spin-polarised): 1.8 min on 16 vCPUs (Intel Xeon)."]}}